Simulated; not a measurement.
{"formula": "Ca2Cu2Zn15", "space_group": "R-3m", "property": "plasma frequency and Fermi velocity", "method": {"name": "r²SCAN", "program": "The DFT code and BoltzTraP2 26.3.1", "known_error": "In our tests on 28 metals, its plasma frequencies missed the measured ones by 13% in the median and were mostly too high, most of all in the magnets Fe and FeSn, at 1.7 and 2.6 times the measured."}, "notes": ["BoltzTraP2 interpolated the bands from 3984 irreducible k-points. The sums over the Fermi surface are at 300 K, without spin–orbit coupling. The plasma frequency is Drude's, unscreened. All electrons are taken to have one mean free path λ, which isn't calculated. Correlations that make electrons heavier are left out."], "values": {"plasma_frequency_eV": 4.92, "rms_fermi_velocity_1e5_m_per_s": 6.97, "resistivity_times_mean_free_path_1e-16_ohm_m2": 15.3, "lowest_plasma_frequency_eV": 4.52, "highest_plasma_frequency_eV": 5.64, "resistivity_times_mean_free_path_along_best_axis_1e-16_ohm_m2": 12.2, "resistivity_times_mean_free_path_along_worst_axis_1e-16_ohm_m2": 17.6}, "structure": {"cell": {"a": 8.891, "c": 12.903}, "sites": [["Ca", "6c", 0, 0, 0.3384], ["Cu", "6c", 0, 0, 0.0996], ["Zn", "9d", 0.5, 0, 0.5], ["Zn", "18f", 0.2896, 0, 0], ["Zn", "18h", 0.1655, 0.8345, 0.4873]], "relaxed_in": "r²SCAN", "starting_structure": "a calculated one from the Alexandria database"}, "ground_state": {"method": "r²SCAN", "program": "dft", "energy_above_hull_meV_per_atom": 35, "magnetic_order": "none"}, "notes_on_the_results": {"notes": ["The plasma frequency is 4.52 eV in the ab plane and 5.64 along c, with a root mean square of 4.92. On their own k-mesh, these sums have 0.30 states per eV and atom at the Fermi level.", "The resistivity times λ is 17.6 × 10⁻¹⁶ Ω m² in the ab plane and 12.2 along c, with a harmonic mean of 15.3."]}, "run_times": {"this_property": ["r²SCAN single point with band energies, 14 runs (19 atoms, 175 k-points): from 12 s (bands at 44 k-points) to 1.9 min (bands at 1,328 k-points) on 16 vCPUs (AMD EPYC), summing to 14 min.", "BoltzTraP2, band interpolation and Boltzmann transport, 5 runs (19 atoms): from 4 s (7 bands, 44 irreducible k-points) to 19 s (7 bands, 1,572 irreducible k-points) on 4 vCPUs (Intel Xeon), summing to 44 s.", "BoltzTraP2, band interpolation and Boltzmann transport (19 atoms, 8 bands, 3,984 irreducible k-points): 66 s on 32 vCPUs (AMD EPYC).", "Together these used 4.4 vCPU-hours."]}}